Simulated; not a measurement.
{"series": "Crystals of Zr with 4 ligands bound by 1 N and 1 O", "what_changes": "the ligands, or the crystal's form", "about": "These values are gathered from the members' own records, and the series may have further members that aren't given here. A pair of members is compared in the methods that have both. The methods disagree on it if two put it in opposite orders, each by more than any stated margin, and it's otherwise too close to tell if one is within that margin. Signs are counted likewise. A percentage is null where the mean size is within the margin. Agreement between methods doesn't show that they're right.", "quantities": [{"quantity": "the static energy of sublimation, in kJ/mol", "methods_and_checks": ["Plane-wave PAW DFT in VASP 6.6.1, at 520 eV, without spin–orbit coupling. rev-vdW-DF2 relaxed the crystal, with its cell and in its starting symmetry unless a mode at Γ proved clearly unstable, and the free molecule. r²SCAN-D4, r²SCAN+rVV10 and, in all but the dearest crystals, PBE0-D4 are single points on those structures. The compound is taken to stay this crystal and to evaporate whole: melting, other crystal forms, the loss of a ligand and decomposition weren't calculated, so a value doesn't show that it can be sublimed. In a check against measurements, rev-vdW-DF2 met our marks for enthalpies and temperatures, but missed our mark for changes between like compounds. They're mostly halides, carbonyls, cyclopentadienyls and β-diketonates, with no amide or alkoxide. Some vibrations, single points and gases' shapes were redone after its first scores. On 69 measured crystals the enthalpy's mean error was 13% in rev-vdW-DF2, 13% in r²SCAN-D4, 19% in r²SCAN+rVV10 and 11% in PBE0-D4, with biases of +8%, +3%, +17% and +3%. Part of that is the measurements', as two of one compound differ by 13% on average, in the 39 that have several. In rev-vdW-DF2 the change between 92 like pairs was off by 14 kJ/mol (81% of its mean size), with the right sign in 40 of the 53 changes of 10 kJ/mol or more. On 29, the kelvins at which a measured pressure is reached were off by 8%, 12%, 8% and 12%, in that order of methods, and the pressures by a mean 1.0, 1.6, 1.0 and 1.7 powers of ten. For the 16 metal-organics, hypothetical packings included, log10 of the calculated pressure over the measured one averaged +1.2, +1.9, +0.1 and +2.4, and 9 M(acac)3's entropies of sublimation were 12 to 20% too high, which r²SCAN+rVV10's high enthalpies offset. Hypothetical packings were off by 24% in 25 enthalpies and 15% in 6 temperatures, in rev-vdW-DF2. The worst temperature, ZrBr4's, was off by -44%."], "members": [{"member": "Zr(C7H14NO)4 (C7H14NO is CC(C)N=C([O-])C(C)C) in P-1, COD 7235122", "rev-vdW-DF2": 158.7, "r²SCAN-D4": 134.0, "r²SCAN+rVV10": 162.8, "PBE0-D4": 125.5}, {"member": "Zr(C8H16NO)4 (C8H16NO is CC(C)N=C([O-])C(C)(C)C) in Cc, COD 7235121", "rev-vdW-DF2": 162.5, "r²SCAN-D4": 136.3, "r²SCAN+rVV10": 166.6, "PBE0-D4": 127.7}, {"member": "Zr(C7H15N2O)4 (C7H15N2O is CCN(C)C([O-])=NC(C)C) in P2_1/c, hypothetical, packed as its analogue in COD 7104313", "rev-vdW-DF2": 181.6, "r²SCAN-D4": 157.0, "r²SCAN+rVV10": 188.4, "PBE0-D4": 145.4}], "agreement": {"margin": 2.0, "all methods": {"on_each_member's_sign": {"agree": 3, "disagree": 0}, "on_each_pair's_order": {"agree": 3, "disagree": 0}}, "r²SCAN-D4 against rev-vdW-DF2": {"on_each_member's_sign": {"agree": 3, "disagree": 0}, "on_each_pair's_order": {"agree": 3, "disagree": 0}, "mean_difference": -25.2, "mean_absolute_difference_as_percent_of_the_mean_size": 15.0, "mean_absolute_difference_in_changes_between_members_as_percent_of_their_mean_size": 7.0}, "r²SCAN+rVV10 against rev-vdW-DF2": {"on_each_member's_sign": {"agree": 3, "disagree": 0}, "on_each_pair's_order": {"agree": 3, "disagree": 0}, "mean_difference": 5.0, "mean_absolute_difference_as_percent_of_the_mean_size": 3.0, "mean_absolute_difference_in_changes_between_members_as_percent_of_their_mean_size": 11.8}, "PBE0-D4 against rev-vdW-DF2": {"on_each_member's_sign": {"agree": 3, "disagree": 0}, "on_each_pair's_order": {"agree": 3, "disagree": 0}, "mean_difference": -34.7, "mean_absolute_difference_as_percent_of_the_mean_size": 20.7, "mean_absolute_difference_in_changes_between_members_as_percent_of_their_mean_size": 13.1}}}]}